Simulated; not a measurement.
{"formula": "K2AgGa3F12", "space_group": "R-3m", "property": "Bader charges", "method": {"name": "r²SCAN, with Bader's analysis of the density", "program": "our DFT code", "known_error": "In our tests on over 100 crystals, our DFT code's and VASP's mean charges of an element differed by 0.01 e in the median, and by about 0.3 e at most, in perchlorates, where our DFT code's match a calculation with all the electrons."}, "notes": ["A Bader charge is not an oxidation state: in a salt it's usually smaller, and in an alloy it also counts how the atoms share the space.", "Our own script averages the atoms' charges, and gives any maximum of the density on a bond between two like atoms of a non-metal or metalloid to those atoms.", "The remaining notes are on the crystal's structure and ground state.", "r²SCAN puts Cu's and Ag's filled d levels too high, so such a compound's gap is typically 1 to 2 eV too narrow, and can close."], "structure": {"cell": {"a": 7.3, "c": 16.916}, "sites": [["K", "6c", 0, 0, 0.3798], ["Ag", "3a", 0, 0, 0], ["Ga", "9d", 0.5, 0, 0.5], ["F", "18h", 0.129, 0.871, 0.1553], ["F", "18h", 0.1504, 0.8496, 0.726]], "relaxed_in": "r²SCAN", "starting_structure": "a calculated one from the Alexandria database"}, "values": {"mean_charges_e": {"K": 0.93, "Ag": 0.81, "Ga": 2.21, "F": -0.77}, "mean_basin_volumes_Å3": {"K": 22.2, "Ag": 18.6, "Ga": 6.4, "F": 14.7}}, "ground_state": {"method": "r²SCAN", "program": "our DFT code", "energy_above_hull_meV_per_atom": 18, "magnetic_order": "none"}, "run_times": {"this_property": ["Our DFT code, r²SCAN single point with Bader charges (18 atoms, 175 k-points): 31 s on 4 vCPUs (Intel Xeon)."]}}